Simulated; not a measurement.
{"formula": "RbH2PO3S", "space_group": "Cm", "property": "band gap", "method": {"name": "HSE06, without phonons or spin–orbit coupling, but for the values that name the coupling", "program": "dft", "known_error": "In our tests on crystals other than halides to which it gave 4 to 6 eV, HSE06 missed 14 measured band gaps by 0.4 eV on average, nearly always too narrow, and 28 edges of absorption by as much, either way."}, "notes": ["Coordinates of k are in the reciprocal axes of the conventional cell."], "structure": {"cell": {"a": 6.61, "b": 6.412, "c": 6.074, "beta": 107.26}, "sites": [["Rb", "2a", 0, 0, 0], ["H", "4b", 0.1705, 0.1957, 0.5783], ["P", "2a", 0.4985, 0, 0.502], ["O", "2a", 0.2661, 0, 0.4965], ["O", "4b", 0.1073, 0.3075, 0.656], ["S", "2a", 0.5489, 0, 0.1974]], "relaxed_in": "r²SCAN", "starting_structure": "a calculated one from the Open Quantum Materials Database"}, "values": {"band_gap_eV": 5.92, "gap_type": "indirect", "valence_top_at": "zone-boundary point k = (0, 0, 0.5)", "conduction_bottom_at": "Γ", "least_direct_gap_eV": 5.96, "least_direct_gap_at": "Γ", "band_gap_with_spin_orbit_eV": 5.9}, "ground_state": {"method": "r²SCAN", "program": "dft", "energy_above_hull_meV_per_atom": 0, "band_gap_eV": 5.2, "magnetic_order": "none"}, "notes_on_the_results": {"notes": ["The gap with spin–orbit coupling is HSE06's, less the 0.02 eV that the coupling takes from the gap in r²SCAN on this structure."]}, "run_times": {"this_property": ["HSE06 single point with band energies (8 atoms, 45 k-points, bands at 6 k-points): 11 s on 16 vCPUs (Intel Xeon).", "r²SCAN+SOC single point with band energies (8 atoms, 75 k-points, with a search for the band edges over many further k-points): 20 s on 16 vCPUs (Intel Xeon).", "Together these used 8.3 vCPU-minutes.", "Of these, the runs added for a study of the band edges with spin–orbit coupling (methods run: r²SCAN+SOC) used 5.3 vCPU-minutes.", "A calculation may also rest on runs that weren't added for it."]}}